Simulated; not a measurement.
{"formula": "PbTiTeO6", "space_group": "P-31c", "property": "Bader charges", "method": {"name": "r²SCAN, with Bader's analysis of the density", "program": "our DFT code", "known_error": "In our tests on over 100 crystals, our DFT code's and VASP's mean charges of an element differed by 0.01 e in the median, and by about 0.3 e at most, in perchlorates, where our DFT code's match a calculation with all the electrons."}, "notes": ["A Bader charge is not an oxidation state: in a salt it's usually smaller, and in an alloy it also counts how the atoms share the space.", "Our own script averages the atoms' charges, and gives any maximum of the density on a bond between two like atoms of a non-metal or metalloid to those atoms.", "The values leave out spin–orbit coupling.", "The remaining notes are on the crystal's structure and ground state.", "The gap in r²SCAN is typically 20 to 30% too narrow, by our tests."], "structure": {"cell": {"a": 5.22, "c": 10.741}, "sites": [["Pb", "2b", 0, 0, 0], ["Ti", "2c", "1/3", "2/3", 0.25], ["Te", "2d", "2/3", "1/3", 0.25], ["O", "12i", 0.0056, 0.3872, 0.6494]], "relaxed_in": "r²SCAN", "starting_structure": "a calculated one from the Alexandria database"}, "values": {"mean_charges_e": {"Pb": 1.57, "Ti": 2.35, "Te": 3.42, "O": -1.22}, "mean_basin_volumes_Å3": {"Pb": 22.1, "Ti": 6.9, "Te": 8.6, "O": 14.9}}, "ground_state": {"method": "r²SCAN", "program": "our DFT code", "energy_above_hull_meV_per_atom": 0, "magnetic_order": "none"}, "run_times": {"this_property": ["Our DFT code, r²SCAN single point with Bader charges (18 atoms, 196 k-points): 18 s on 4 vCPUs (AMD EPYC)."]}}